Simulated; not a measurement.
{"formula": "Cu2CoGa", "space_group": "P4/mmm", "property": "optical response and colour of a metal", "method": {"name": "r²SCAN", "program": "dft", "known_error": "In our tests on 21 metals, its reflectance near 633 nm missed the measured one by 4 percentage points in the median, but by 19 to 28 in copper, TiN and AuAl₂, and in an earlier test by 38 in VN."}, "notes": ["The spectrum is that of independent particles, without local fields or spin–orbit coupling. The free electrons' damping isn't calculated, but taken as 0.1 eV. The transitions between bands are smeared by 0.1 eV, and their lifetimes, which would smooth peaks and dips, are left out.", "A reflectance is a flat surface's at normal incidence, and the colour is that of its mirror reflection in daylight. They and ε are means over polarisations. The film is free-standing and has that mean ε, and the sunlight is AM1.5G. The sphere is far smaller than the wavelength, and a value for a range is a mean over photon energy.", "r²SCAN puts the filled d bands of Cu too high, so any transitions from them begin too low, in a true metal by some tenths of an eV. These are the figures of the magnetic order that is given, and can change much with that order. The plasma energy and colour can be far off if the moments are false.", "The lowest plasmon is taken as the first energy at which ε₁ rises through zero with an ε₂ under 2, or under 5 if that zero is sharp. The strongest peak of energy loss can lie far higher. Over 8 eV ε₁ often grazes zero, so the plasmon can be many eV wide, and another zero could have counted. Its energy hasn't been tested against measurement.", "The remaining notes are on the crystal's structure and ground state.", "r²SCAN puts the magnetic metals Cr, Fe and Co too low in energy beside many of their compounds, so one that has been made can seem unstable, most of all where that element is among its competing phases.", "r²SCAN can give a metal moments that are too large, or that the real one lacks, and can choose the wrong order."], "values": {"unscreened_plasma_energy_of_free_electrons_eV": 6.41, "least_unscreened_plasma_energy_over_polarisations_eV": 6.01, "polarisation_of_plasmon_and_onset": "none, as they are those of the mean ε", "lowest_plasmon_eV": 15.59, "interband_onset_eV": null, "reflectance_percent": {"450 nm": 55, "550 nm": 56, "633 nm": 53, "650 nm": 54}, "permittivity_at_633_nm": {"ε1": -0.05, "ε2": 19}, "interband_ε2": {"0.5 eV": 21, "0.75 eV": 15, "1 eV": 17, "1.25 eV": 16, "1.5 eV": 18, "2 eV": 19, "3 eV": 12, "5 eV": 8.2}, "plasmonic_quality_−ε1/ε2_at_633_nm": 0.0, "colour_CIELAB": {"L*": 79, "a*": -2, "b*": 0, "C*": 2}, "sunlight_absorbed_by_an_opaque_piece_percent": 38, "daylight_through_a_10_nm_film_percent": 22, "width_of_hyperbolic_range_eV": 0.0, "absorption_of_a_small_sphere_in_water_um2_per_um3": {"400 to 700 nm": 16, "700 to 1350 nm": 6.7}, "mean_interband_ε2_from_800_to_2500_nm": 17}, "structure": {"cell": {"a": 3.587, "c": 3.737}, "sites": [["Cu", "2e", 0, 0.5, 0.5], ["Co", "1a", 0, 0, 0], ["Ga", "1c", 0.5, 0.5, 0]], "relaxed_in": "r²SCAN", "starting_structure": "a calculated one from the Alexandria database"}, "ground_state": {"method": "r²SCAN", "program": "dft", "energy_above_hull_meV_per_atom": 53, "magnetic_order": "ferromagnetic"}, "notes_on_the_results": {"notes": ["The free electrons' plasma energy is 6.41 eV (6.6 across c and 6.0 along c). The mean ε₁ first rises through zero at 1.97 eV, but with an ε₂ of 19 that is too damped to count as a plasmon. The lowest zero that is sharp, or has little loss, is the plasmon at 15.59 eV.", "Up to 8 eV, the mean ε₂ of the transitions between bands has local peaks of 21 at 2.2 eV and 9.8 at 4.5 eV. It is already over 1 at 0.3 eV, the lowest energy that is looked at, so no onset is given. A clear window, in which it stays under 1 just above the plasmon, is looked for only where the plasmon lies under 5 eV.", "At 633 nm, by axis, ε is −1.5 + 20i across c and 2.9 + 18i along c. Depending on the polarisation, it reflects 55% across c and 50% along c, a contrast of 5 points.", "Between 0.5 and 5 eV, a small sphere of it in water absorbs with its most prominent peak at 3.78 eV, where its cross-section for each volume is 48 μm² per μm³ and ε is −2.0 + 7.1i for the polarisation that absorbs most. By 5 eV that cross-section has risen further, to 60. The sphere's plasmon needs ε₁ near −3.5 and a small ε₂.", "From 4.33 eV to 5.74 eV, ε₁ is negative for one polarisation and positive for another, and that is the widest of several such stretches. But to count as hyperbolic it has to be larger in size than ε₂ in both, and no such range is 0.05 eV wide. Within that stretch it comes nearest at 4.57 eV, where ε is −1.3 + 11i across c and 1.0 + 8.1i along c."]}, "run_times": {"this_property": ["r²SCAN single point with independent-particle optics (4 atoms, 4,312 k-points, 2,156-point k-mesh for the optics, 58 bands, k·p interpolation between the k-points, spin-polarised): 2.5 min on 4 vCPUs (Intel Xeon)."]}}